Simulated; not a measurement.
{"formula": "Nb2W5Mo5", "space_group": "C2/m", "property": "electric field gradients and quadrupole couplings", "method": {"name": "r²SCAN", "program": "dft", "known_error": "In our tests on 74 crystals, 83 quadrupole couplings of various elements lay typically 10% from the measured ones, and within 25% four times in five, though small ones can be far off."}, "notes": ["Spin–orbit coupling is left out, which can move the gradients at and beside W. In our tests it moved some heavy elements' by next to nothing, and Bi's in Bi₂Se₃ by over half."], "caution": "Some of these results are doubtful; see the notes after them.", "structure": {"cell": {"a": 9.546, "b": 4.495, "c": 9.532, "beta": 109.4}, "sites": [["Nb", "4i", 0.4167, 0, 0.7509], ["W", "2a", 0, 0, 0], ["W", "4i", 0.0858, 0, 0.7501], ["W", "4i", 0.1649, 0, 0.4985], ["Mo", "2d", 0, 0.5, 0.5], ["Mo", "4i", 0.251, 0, 0.2499], ["Mo", "4i", 0.3322, 0, 0.0013]], "relaxed_in": "r²SCAN", "starting_structure": "a calculated one from the Alexandria database"}, "values": {"sites": null}, "ground_state": {"method": "r²SCAN", "program": "dft", "energy_above_hull_meV_per_atom": 10, "magnetic_order": "none"}, "notes_on_the_results": {"notes": ["The gradients are for atoms at rest. Vzz is the tensor's principal value of largest size, in 10²¹ V/m², and η its asymmetry. C_Q is the size of eQVzz/h, for ⁹³Nb, which has spin 9/2 and Q = −320 mb (Stone, IAEA, INDC(NDS)-0833, 2021). A site's number counts its element's sites in the structure's order. None is given as a value, since a gradient at Nb didn't settle.", "The gradient at Nb didn't settle, since its Vzz of about −0.31 changes by 0.36 on a coarser mesh of k-points.", "Vzz at other sites: W1 +3.87, W2 +4.75 (with η = 0.80, so of unsure sign), W3 +2.40, Mo1 +2.02 (with η = 0.83, so of unsure sign), Mo2 +1.21, Mo3 +1.29 (with η = 0.91, so of unsure sign). Vzz at W3 and Mo2 is unsure, since it changes much with the k-points.", "At another element's site that isn't called unsure, a coarser mesh of k-points may change the gradient by up to a quarter, or by 0.04 × 10²¹ V/m² where it is small."]}, "run_times": {"this_property": ["r²SCAN single point with electric field gradients, 2 runs (12 atoms): 8 s (540 k-points) and 23 s (960 k-points) on 16 vCPUs (AMD EPYC)."]}}